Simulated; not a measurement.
{"formula": "Cu2MgO4", "space_group": "P3m1", "property": "Bader charges", "method": {"name": "r²SCAN, with Bader's analysis of the density", "program": "our DFT code", "known_error": "In our tests on over 100 crystals, our DFT code's and VASP's mean charges of an element differed by 0.01 e in the median, and by about 0.3 e at most, in perchlorates, where our DFT code's match a calculation with all the electrons."}, "notes": ["Sites are numbered by element in the order of the structure's list, and are given only where an element's atoms differ by 0.05 e or more.", "A Bader charge is not an oxidation state: in a salt it's usually smaller, and in an alloy it also counts how the atoms share the space.", "Our own script averages the atoms' charges, and gives any maximum of the density on a bond between two like atoms of a non-metal or metalloid to those atoms.", "Electrons between the atoms, as in an electride, count as an atom's unless the density has a maximum there.", "The remaining notes are on the crystal's structure and ground state.", "Without a U, r²SCAN can turn an insulating oxide or halide with moments into a metal.", "r²SCAN can give a metal moments that are too large, or that the real one lacks, and can choose the wrong order."], "caution": "The crystal's structure or ground state is in some doubt; see the notes after the results.", "values": {"mean_charges_e": {"Cu": 1.42, "Mg": 1.75, "O": -1.15}, "charges_of_unlike_sites_e": {"Cu1": 1.27, "Cu2": 1.47, "Cu3": 1.24, "Cu4": 1.46, "Cu5": 1.45, "Cu6": 1.45, "O1": -1.0, "O2": -1.13, "O3": -1.13, "O4": -0.99, "O5": -1.15, "O6": -1.09, "O7": -1.15, "O8": -1.1, "O9": -1.27, "O10": -1.11, "O11": -1.24, "O12": -1.17}, "mean_basin_volumes_Å3": {"Cu": 8.0, "Mg": 4.9, "O": 12.5}}, "structure": {"cell": {"a": 5.862, "c": 14.287}, "sites": [["Cu", "1a", 0, 0, 0], ["Cu", "1a", 0, 0, 0.3801], ["Cu", "1b", "1/3", "2/3", 0.6681], ["Cu", "3d", 0.1671, 0.8329, 0.2137], ["Cu", "3d", 0.5009, 0.4991, 0.8808], ["Cu", "3d", 0.8339, 0.1661, 0.548], ["Mg", "1a", 0, 0, 0.7618], ["Mg", "1b", "1/3", "2/3", 0.0504], ["Mg", "1b", "1/3", "2/3", 0.4259], ["Mg", "1c", "2/3", "1/3", 0.0941], ["Mg", "1c", "2/3", "1/3", 0.3361], ["Mg", "1c", "2/3", "1/3", 0.7159], ["O", "1a", 0, 0, 0.1347], ["O", "1a", 0, 0, 0.6216], ["O", "1b", "1/3", "2/3", 0.2882], ["O", "1b", "1/3", "2/3", 0.8038], ["O", "1c", "2/3", "1/3", 0.4752], ["O", "1c", "2/3", "1/3", 0.9547], ["O", "3d", 0.1503, 0.8497, 0.4687], ["O", "3d", 0.1781, 0.8219, 0.9574], ["O", "3d", 0.4876, 0.5124, 0.1392], ["O", "3d", 0.5105, 0.4895, 0.6245], ["O", "3d", 0.8195, 0.1805, 0.8056], ["O", "3d", 0.85, 0.15, 0.2936]], "relaxed_in": "r²SCAN", "starting_structure": "a calculated one from the Materials Project"}, "ground_state": {"method": "r²SCAN", "program": "our DFT code", "energy_above_hull_meV_per_atom": 60, "magnetic_order": "ferrimagnetic", "kind_of_order_is_decided_in_this_method": false}, "notes_on_the_results": {"notes": ["The remaining notes are on the crystal's structure and ground state.", "Another structure of this formula, one from the Materials Project in space group I4_1/a, lies 49 meV per atom below the crystal.", "The magnetic order is undecided, since the lowest states are too close to rank with confidence."]}, "run_times": {"this_property": ["Our DFT code, r²SCAN single point with Bader charges (42 atoms, 288 k-points, spin-polarised): 3.9 min on 16 vCPUs (Intel Xeon)."]}}